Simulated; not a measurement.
{"formula": "MgSiP2", "space_group": "I-42d", "property": "an insulator's gap by self-consistent GW, with excitons in the screening", "method": {"name": "QSGW with the vertex, starting from the crystal as relaxed in r²SCAN", "program": "VASP 6.6.1; our DFT code", "as_run": ["QSGW with the vertex, by VASP on top of our DFT code's G₀W₀, on the structure that r²SCAN relaxed in our DFT code, without spin–orbit coupling or phonons. Starting from HSE06, the levels and orbitals are iterated in both G and the screening, first plainly and then with the attraction between electrons and holes in the screening."], "by_quantity": ["band gap, least direct gap: QSGW with the vertex"], "in_general": "Quasiparticle self-consistent GW, with a vertex that adds the attraction between electrons and holes to its screening, and so removes most of plain QSGW's excess. A like method missed measured gaps by 0.3 eV on average over 101 crystals (Großmann and colleagues, 2025). Spin–orbit coupling and phonons, which both narrow gaps, are left out. Our DFT code calculates the first step and VASP the further cycles. Our own scripts extrapolate the first step in plane waves and k-points, add the cycles' change, corrected for their coarse mesh, and interpolate onto denser bands.", "caveats": ["The vertex's step is from 8 k-points, with 16 filled bands and 78 empty ones. The numerical error is about ±0.12 eV, its largest part from the vertex's bands and cycles."]}, "notes": ["QSGW with the vertex, by VASP on top of our DFT code's G₀W₀, on the structure that r²SCAN relaxed in our DFT code, without spin–orbit coupling or phonons. Starting from HSE06, the levels and orbitals are iterated in both G and the screening, first plainly and then with the attraction between electrons and holes in the screening.", "The attraction between electrons and holes makes the electrons screen more strongly, and that is what narrows the gap."], "structure": {"cell": {"a": 5.721, "c": 10.195}, "sites": [["Mg", "4a", 0, 0, 0], ["Si", "4b", 0, 0, 0.5], ["P", "8d", 0.2927, 0.25, 0.125]], "relaxed_in": "r²SCAN", "starting_structure": "a calculated one from the Open Quantum Materials Database"}, "values": {"band_gap_by_QSGW_with_the_vertex_in_eV": 2.38, "least_direct_gap_by_QSGW_with_the_vertex_in_eV": 2.38}, "notes_on_the_results": {"notes": ["Band gap by QSGW with the vertex: 2.38 eV, direct, at Γ.", "Between the two edge states HSE06 gives a gap of 2.00 eV, one step of GW from it gives 2.49, QSGW gives 2.65 and QSGW with the vertex gives 2.38."], "on_the_method": {"uncertainty_of_the_calculation": {"band gap": "0.12 eV"}}}, "run_times": {"this_calculation": ["Our DFT code, G₀W₀@HSE06 quasiparticle energies with their ground state, 2 runs (8 atoms, 403 bands, 100 eV screening cutoff): 5.9 min (16 k-points) and 11 min (32 k-points) on 4 vCPUs (Intel Xeon).", "Our DFT code, G₀W₀@r²SCAN quasiparticle energies with their ground state, 4 runs (8 atoms, 4 k-points): from 19 s (403 bands, 100 eV screening cutoff) to 6.6 min (1,612 bands, 260 eV screening cutoff) on 4 vCPUs (Intel Xeon), summing to 9.1 min.", "Our DFT code, r²SCAN single point with band energies (8 atoms, 75 k-points, bands at 6 k-points): 7 s on 4 vCPUs (Intel Xeon)."]}}